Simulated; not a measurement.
{"formula": "Ti5B2Sb", "space_group": "I4/mcm", "property": "magnetic moments under pressure", "method": {"name": "r²SCAN, from cells of slightly less and more volume with the shape and atoms relaxed, at 0 K", "program": "dft", "known_error": "In our tests of r²SCAN on three strongly magnetic metals, the net moment's fall with pressure was within 12% of the measured one in two of them, but three times too small in YFe₂, and in 29 crystals whose d ln m/d ln V was 1 or more, another meta-GGA found no magnetic order in half, and typically differed by a factor of two in the rest."}, "notes": ["The values leave out spin–orbit coupling.", "The remaining notes are on the crystal's structure and ground state.", "r²SCAN can give a metal moments that are too large, or that the real one lacks, and can choose the wrong order."], "caution": "Some of these results are doubtful; see the notes after them.", "structure": {"cell": {"a": 6.197, "c": 12.165}, "sites": [["Ti", "4c", 0, 0, 0], ["Ti", "16l", 0.1717, 0.6717, 0.1241], ["B", "8h", 0.3889, 0.8889, 0], ["Sb", "4a", 0, 0, 0.25]], "relaxed_in": "r²SCAN", "starting_structure": "a calculated one from the Alexandria database"}, "values": {"log_moment_slope_with_log_volume": null, "hydrostatic_bulk_modulus_GPa": 139}, "ground_state": {"method": "r²SCAN", "program": "dft", "energy_above_hull_meV_per_atom": 72, "magnetic_order": "ferromagnetic"}, "notes_on_the_results": {"notes": ["With 2% less and more volume (steps of 0.02 in ln V), and the shape and atoms relaxed, in the same magnetic order, the pressure changes by +2.93 and −2.64 GPa, which is a bulk modulus of 139 GPa. Each 1% of volume changes a by 0.27% and c by 0.46%.", "The integral of the spin density's size, which is 0.34 μB per atom, changes by +0.38% when squeezed and by −1.60% when stretched. Those make no single slope, as where the spin state changes. The squeezed side alone gives a d ln m/d ln V of −0.19 and the stretched side −0.80, and neither counts as a result."]}, "run_times": {"this_property": ["r²SCAN relaxation in a fixed cell, 5 runs (16 atoms, 392 k-points, spin-polarised): from 34 s (4 steps) to 73 s (5 steps) on 16 vCPUs, summing to 4.0 min."]}}